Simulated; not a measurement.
{"formula": "LaMgFeSnO6", "space_group": "Pc", "property": "relaxed structure and formation energy", "method": {"name": "r²SCAN+U (U = 2.5 eV on Fe)", "program": "dft", "known_error": "On oxides and halides with a U in our tests, it missed measured formation enthalpies by 0.03 eV per atom and volumes by 1% on average. Its competing phases and elements may have used any of our builds. Put on one zero, their energies agreed within 0.13 meV per atom in nine of ten, but about one magnetic run in fifty ended in another state."}, "notes": ["The values with spin–orbit coupling rest on a further run, with no atom moved and the spins started along c. All the others leave it out.", "The hull is built from a list of measured and predicted phases of these elements, in the same method. Most of those were relaxed by a learned potential and then loosely by DFT, which in a few left the potential's cell as it was.", "The energies of the metals with a U, and of O₂, F₂ and Cl₂, each have a shift that is fitted to measured formation enthalpies.", "A label such as O1 counts that element's sites, in the structure's order.", "Our list of phases has no other structure of this formula, so none was compared.", "Its gap is called direct or indirect in the zone of the magnetic cell, which is twice as large as the crystal's primitive cell and folds its bands.", "In our tests on oxides, the gap in r²SCAN with a U missed measured ones by 0.5 eV on average, and was about as often too wide as too narrow.", "r²SCAN+U can choose the wrong magnetic order, or give one to a crystal that really has none."], "structure": {"cell": {"a": 5.405, "b": 5.596, "c": 9.48, "beta": 124.35}, "sites": [["Mg", "2a", 0, 0.1913, 0], ["La", "2a", 0.4612, 0.2876, 0.501], ["Fe", "2a", 0.2233, 0.2485, 0.7524], ["Sn", "2a", 0.7206, 0.2502, 0.2487], ["O", "2a", 0.0637, 0.0188, 0.3159], ["O", "2a", 0.3434, 0.4438, 0.1882], ["O", "2a", 0.4347, 0.0279, 0.6902], ["O", "2a", 0.6148, 0.2788, 1.001], ["O", "2a", 0.8828, 0.1944, 0.5035], ["O", "2a", 0.9737, 0.442, 0.8148]], "relaxed_in": "r²SCAN+U (U = 2.5 eV on Fe)", "before_relaxation": {"source": "a guess, made by putting other elements into a known structure and scaling its cell", "space_group": "Pc", "cell": {"a": 5.502, "b": 5.632, "c": 9.567, "beta": 124.88}, "sites": [["Mg", "2a", 0, 0.2, 0], ["La", "2a", 0.4743, 0.2938, 0.4992], ["Fe", "2a", 0.2364, 0.2493, 0.7506], ["Sn", "2a", 0.7349, 0.2489, 0.2486], ["O", "2a", 0.0819, 0.0387, 0.2994], ["O", "2a", 0.3851, 0.4566, 0.1986], ["O", "2a", 0.4767, 0.0444, 0.6999], ["O", "2a", 0.581, 0.28, 0.9963], ["O", "2a", 0.8983, 0.2181, 0.5026], ["O", "2a", 0.991, 0.4524, 0.8]]}}, "values": {"formation_energy_eV_per_atom": -2.51, "energy_above_hull_meV_per_atom": 133, "band_gap_eV": 2.75, "gap_is_direct": false, "least_direct_gap_eV": 2.77, "density_g_per_cm3": 6.08, "volume_Å3_per_atom": 11.84, "magnetic_order": "antiferromagnetic", "kind_of_order_is_decided_in_this_method": true, "net_moment_μB_per_formula_unit": 0.0, "formation_energy_with_spin_orbit_eV_per_atom": -2.508, "band_gap_with_spin_orbit_eV": 2.74, "dimensions_of_bonding": 3, "is_polar": true, "nearest_neighbours_Å": {"Fe–O": 1.98, "Sn–O": 2.04, "Mg–O": 2.14, "La–O": 2.33}, "neighbours": {"Mg": "6 O at 2.14 to 2.34 Å [distorted MgO₆ trigonal prism; 2 more O at 2.94 to 2.98 Å]", "La": "8 O at 2.33 to 2.82 Å [2 more O at 3.18 to 3.28 Å]", "Fe": "6 O at 1.98 to 2.11 Å [FeO₆ octahedron, angles 81 to 96°]", "Sn": "6 O at 2.04 to 2.09 Å [SnO₆ octahedron, angles 80 to 96°]", "O1, O3, O4 and O5": "1 Fe at 1.98 to 2.11 Å, 1 Sn at 2.04 to 2.09 Å, 1 Mg at 2.14 to 2.34 Å and 1 La at 2.33 to 2.56 Å", "O2 and O6": "1 Fe at 2.05 to 2.06 Å, 1 Sn at 2.07 to 2.08 Å, 1 Mg at 2.19 to 2.21 Å and 2 La at 2.66 to 2.82 Å"}, "shortest_distances_of_other_pairs_Å": {"Mg–Fe": 3.16, "Mg–Sn": 3.16, "La–Sn": 3.23, "La–Fe": 3.24, "Mg–La": 3.66, "Fe–Sn": 3.88}, "lowest_mixture_of_other_formulas": [{"formula": "La2Sn2O7", "space_group": "Fd-3m", "share_of_atoms": 0.55, "formation_energy_eV_per_atom": -2.907, "structure_is_from": "the Materials Project"}, {"formula": "MgFe2O4", "space_group": "P4_122", "share_of_atoms": 0.35, "formation_energy_eV_per_atom": -2.111, "structure_is_from": "the Materials Project"}, {"formula": "MgO", "space_group": "Fm-3m", "share_of_atoms": 0.1, "formation_energy_eV_per_atom": -3.047, "structure_is_from": "the Materials Project"}], "energy_above_that_mixture_meV_per_atom": 133}, "notes_on_the_results": {"notes": ["DFT reaches this structure both by itself and after a learned potential has taken the relaxation's first steps. No distortion of lower symmetry was looked for, except any that an order of spins or orbitals brings, so the crystal may be unstable against one.", "Through its 6 O, Mg shares edges with 2 La, 2 Fe and 2 Sn, and corners with 4 La, 2 Fe and 2 Sn. Through its 8 O, La shares faces with 1 Fe and 1 Sn, edges with 2 Mg, 2 Fe and 2 Sn, and corners with 4 Mg, 4 La, 1 Fe and 1 Sn. Through its 6 O, Fe shares a face with 1 La, edges with 2 Mg and 2 La, and corners with 2 Mg, 1 La and 6 Sn. Through its 6 O, Sn shares a face with 1 La, edges with 2 Mg and 2 La, and corners with 2 Mg, 1 La and 6 Fe.", "The formation energy is relative to double hcp La, hcp Mg, Fe's fitted energy, grey Sn and O₂'s fitted energy.", "Occupations of the d shells' natural orbitals, out of 1 for each spin, with U = 2.5 eV on Fe: Fe, majority 1.00 × 3, 0.99 × 2 and minority 0.26, 0.25, 0.10, 0.09 × 2."]}, "run_times": {"relaxation_and_ground_state": ["The learned potential PET-OMat, first guess at the structure, which DFT may not use (20 atoms): 9 s on 4 vCPUs (AMD EPYC).", "r²SCAN+U single point, 9 runs (20 atoms): from 18 s (36 k-points, light settings) to 32 s (48 k-points, spin-polarised, light settings) on 4 vCPUs (AMD EPYC), summing to 3.7 min.", "r²SCAN+U single point, 15 runs (spin-polarised): from 13 s (20 atoms, 36 k-points, light settings) to 82 s (40 atoms, 96 k-points) on 16 vCPUs (AMD EPYC), summing to 7.1 min.", "r²SCAN+U relaxation, 2 runs (20 atoms, spin-polarised): 21 s (36 k-points, 6 steps) and 23 s (24 k-points, 7 steps) on 16 vCPUs (AMD EPYC).", "r²SCAN+U single point with band energies, 3 runs (40 atoms, spin-polarised): from 24 s (18 k-points, bands at 11 k-points) to 92 s (96 k-points, bands at 45 k-points) on 16 vCPUs (AMD EPYC), summing to 3.0 min.", "r²SCAN+U+SOC single point with band energies (40 atoms, 18 k-points, bands at 11 k-points): 6.2 min on 16 vCPUs (AMD EPYC).", "Together these used 4.8 vCPU-hours."]}}